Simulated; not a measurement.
{"formula": "K3AuGe4", "space_group": "Pmmn", "property": "effective masses", "method": {"name": "r²SCAN without spin–orbit coupling or phonons, as the bare bands' conductivity masses, averaged over each edge's carriers at 300 K", "program": "The DFT code and BoltzTraP2 26.3.1", "known_error": "In our tests against HSE06 with spin–orbit coupling, r²SCAN's mean masses were 8% off for the electrons of 12 semiconductors and 13% off for the holes of nine, which were mostly too light."}, "notes": ["A carrier's mass is the harmonic mean over directions.", "The distance to the next band is the least at one k-point, among the states within 0.1 eV of the edge.", "Spin–orbit coupling on its heavy atoms can change the masses markedly.", "Coordinates of k are in the reciprocal axes of the conventional cell.", "The remaining notes are on the crystal's structure and ground state.", "In an intermetallic compound, boride, carbide or silicide of a transition metal, the gap in r²SCAN can be too wide as well as too narrow."], "values": {"electron_mass_mₑ": 0.57, "electron_masses_by_direction_mₑ": {"along c": 0.44, "along a": 0.53, "along b": 0.86}, "electron_density_of_states_mass_mₑ": 1.0, "effective_density_of_conduction_states_at_300_K_per_cm3": 2.7e+19, "conduction_bottom_at": "zone-boundary point k = (0.5, 0.5, 0)", "distance_to_the_next_conduction_band_eV": 0.0, "hole_mass_mₑ": 0.53, "hole_masses_by_direction_mₑ": {"along c": 0.2, "along a": 1.8, "along b": 40}, "hole_density_of_states_mass_mₑ": 2.3, "effective_density_of_valence_states_at_300_K_per_cm3": 9e+19, "valence_top_at": "Γ", "distance_to_the_next_valence_band_eV": 0.0}, "structure": {"origin_choice": 2, "cell": {"a": 6.688, "b": 11.918, "c": 6.104}, "sites": [["K", "2a", 0.25, 0.25, 0.0761], ["K", "4e", 0.25, 0.0139, 0.6678], ["Au", "2b", 0.25, 0.75, 0.812], ["Ge", "4e", 0.25, 0.6346, 0.1744], ["Ge", "4f", 0.5462, 0.25, 0.5557]], "relaxed_in": "r²SCAN", "starting_structure": "a measured one from the Crystallography Open Database"}, "ground_state": {"method": "r²SCAN", "program": "dft", "energy_above_hull_meV_per_atom": 0, "magnetic_order": "none"}, "notes_on_the_results": {"notes": ["Two bands meet at the conduction bottom."]}, "run_times": {"this_property": ["r²SCAN single point with band energies, 6 runs (16 atoms, 24 k-points): from 12 s (bands at 28 k-points) to 39 s (bands at 320 k-points) on 16 vCPUs (AMD EPYC), summing to 3.1 min.", "r²SCAN single point with band energies (16 atoms, 24 k-points, bands at 2 k-points): 18 s on 4 vCPUs (AMD EPYC).", "BoltzTraP2, band interpolation and Boltzmann transport (16 atoms, 7 bands, 675 irreducible k-points): 11 s on 4 vCPUs (Intel Xeon).", "Together these used 52 vCPU-minutes."]}}